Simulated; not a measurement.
{"formula": "HfI4", "space_group": "C2/c", "property": "large polarons", "method": {"name": "r²SCAN+rVV10, by Fröhlich's model and Feynman's solution of it, from the band masses, the Born charges and the vibrations at Γ, with the response to a field in r²SCAN", "program": "dft", "known_error": "In our tests on six simple semiconductors and halides, the electrons' coupling lay within 20% of the value that follows from measurements in five (listed by Devreese, arXiv:cond-mat/0004497) and was half of it in CuCl (whose measured phonon we took from memory), and holes, edges of d or f bands and compounds of Pb, Bi or Po weren't tested."}, "notes": ["Spin–orbit coupling is left out. Where an edge is made of the levels of Hf or I, other than s levels, it can change that carrier's mass severalfold, and the other values change with the mass.", "Masses are in electron masses, at the polar phonons' energy from each band edge, and α is the Fröhlich coupling. The model leaves out short-range forces, which can trap a carrier whatever its α.", "Here k is in the reciprocal vectors of the cell that is given.", "The remaining notes are on the crystal's structure and ground state.", "The gap of a halide in r²SCAN+rVV10 is typically 25 to 35% too narrow, by our tests.", "With spin–orbit coupling a gap in r²SCAN+rVV10 is usually too narrow, so it needn't be nearer the real one than the gap without."], "caution": "Some of these results are doubtful; see the notes after them.", "values": {"electron_frohlich_coupling": null, "electron_polaron_binding_meV": null, "electron_polaron_mass_m_e": null, "hole_frohlich_coupling": 2.56, "hole_polaron_binding_meV": 45, "hole_polaron_mass_m_e": 3.5, "mean_longitudinal_polar_phonon_meV": 17}, "structure": {"cell": {"a": 11.801, "b": 11.813, "c": 12.918, "beta": 116.36}, "sites": [["Hf", "8f", 0.0772, 0.1385, 0.1248], ["I", "8f", 0.0535, 0.3658, 0.115], ["I", "8f", 0.0633, 0.1161, 0.6201], ["I", "8f", 0.1742, 0.1172, 0.37], ["I", "8f", 0.1898, 0.3759, 0.8645]], "relaxed_in": "r²SCAN+rVV10", "starting_structure": "a measured one from the Crystallography Open Database"}, "ground_state": {"method": "r²SCAN+rVV10", "program": "dft", "energy_above_hull_meV_per_atom": 0, "magnetic_order": "none"}, "notes_on_the_results": {"notes": ["ε∞ is 4.76 and ε₀ is 6.96, and 1/ε∞ − 1/ε₀, as a mean over directions, is 0.0640. The longitudinal polar modes that screen most lie between 9 and 25 meV.", "Electrons, at Γ: the conductivity mass is 1.2, and α uses ⟨√m⟩² = 1.3. Summed over the polar modes, α is 2.05, and with a mean phonon of 17 meV the length √(ħ/2mω) is 13.3 Å. The polaron is bound by 36.1 meV, and its mass is 1.8. With the band's anisotropy, the coupling is taken to add to the polaron's mass as α = 2.31 would in a round band. By direction and band, the masses run from about 0.68 to 2.1 or more, so one mass stands for them only roughly. None of these numbers for the electrons counts as a value, since in r²SCAN+rVV10 another valley at a point near k = (0.59, 0, −0.39), or a flat stretch of the band, lies within 0.05 eV of their edge, and the model leaves that out.", "Holes, at Γ: the conductivity mass is 1.9, and α uses ⟨√m⟩² = 1.8, over 3 bands. Summed over the polar modes, α is 2.56, and with a mean phonon of 17 meV the length √(ħ/2mω) is 11.3 Å. The polaron is bound by 44.9 meV, and its mass is 3.5. With the band's anisotropy, the coupling is taken to add to the polaron's mass as α = 2.86 would in a round band. The bands' mixing, which is left out, would make the polaron heavier. By direction and band, the masses run from about 0.43 to 8.8 or more, so one mass stands for them only roughly.", "The remaining notes are on the crystal's structure and ground state.", "The ground state's band edges weren't searched for again with spin–orbit coupling, so its gap with that may be too wide."]}, "run_times": {"this_property": ["r²SCAN+rVV10 finite-difference Γ-point phonons with their ground state (20 atoms, 24 k-points): 12 min on 16 vCPUs (Intel Xeon).", "r²SCAN DFPT permittivity and Born charges with their ground state (20 atoms, 24 k-points, further k-points of its own for the field's response): 66 s on 16 vCPUs (Intel Xeon).", "r²SCAN+rVV10 single point with band energies, 4 runs (20 atoms, 12 k-points): from 21 s (bands at 10 k-points) to 89 s (bands at 105 k-points) on 16 vCPUs (Intel Xeon), summing to 2.5 min.", "Together these used 4.2 vCPU-hours."]}}